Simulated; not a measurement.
{"formula": "As2Se3", "space_group": "P-3m1", "property": "surface energy and band edges", "of": {"face": "(0 0 0 1)", "termination": "Se, with As at 1.46 Å beneath it as cut"}, "method": {"name": "r²SCAN+rVV10 on a slab, with HSE06 for the band edges that are marked so", "program": "dft", "known_error": "In our tests on ten faces, ionisation energies were on average 0.4 eV off in HSE06 and 0.8 in r²SCAN, and up to 1.1 and 1.7 too low (MgO), and seven faces' affinities 0.3 and 0.4 eV off on average, and up to 0.9 and 1.2; the surface energy is untested."}, "notes": ["Layers, chains or molecules can stay where the learned potential left them, with forces under the limit, so the outer atoms' moves are unsure.", "The cut breaks no bond between nearest neighbours.", "The slab is bare and stoichiometric. A learned potential (PET-OMat) chose its cut and starting positions, from which r²SCAN+rVV10 relaxed it, with its middle held. A reconstruction may have been missed."], "caution": "The crystal's structure or ground state is in some doubt; see the notes after the results.", "values": {"surface_energy_J_per_m2": 0.17, "cleavage_energy_meV_per_A2": 20.6, "ionisation_energy_eV": 5.29, "electron_affinity_eV": 4.63, "ionisation_energy_hse06_eV": 5.41, "electron_affinity_hse06_eV": 4.52, "gap_at_face_eV": 0.66, "tensile_surface_stress_averaged_over_directions_N_per_m": 0.1, "outer_atoms_move_out_from_slab_middle_A": {"Se": 0.01}}, "structure": {"cell": {"a": 3.764, "c": 9.514}, "sites": [["As", "2d", "1/3", "2/3", 0.1845], ["Se", "1a", 0, 0, 0], ["Se", "2d", "1/3", "2/3", 0.6623]], "relaxed_in": "r²SCAN+rVV10", "starting_structure": "a calculated one from the Alexandria database", "slab": {"atoms": 15, "thickness_A": 28.5, "surface_cell": {"a": 3.76, "b": 3.76, "gamma": 120.0}}}, "ground_state": {"method": "r²SCAN+rVV10", "program": "dft", "energy_above_hull_meV_per_atom": 39, "magnetic_order": "none"}, "notes_on_the_results": {"notes": ["The remaining notes are on the crystal's structure and ground state.", "The crystal lies 39 meV per atom above another structure of this formula, a measured one (COD 9011471) in space group P2_1/c.", "At its size, the gap in r²SCAN+rVV10 is typically 20 to 40% too narrow, by our tests, and can be under half the real one."]}, "run_times": {"this_property": ["The learned potential PET-OMat, first guess at the structure, which DFT may not use (5 atoms): 10 s on 4 vCPUs (AMD EPYC).", "The learned potential PET-OMat, screening and relaxations of candidate slabs, 3 runs (at most 128 atoms): from 34 s (1 face) to 81 s (14 faces) on 16 vCPUs, summing to 3.1 min.", "r²SCAN+rVV10 relaxation in a fixed cell (10 atoms, 36 k-points, cell with vacuum, 4 steps): 18 s on 4 vCPUs (Intel Xeon).", "r²SCAN+rVV10 relaxation in a fixed cell, 5 runs (cell with vacuum): from 7 s (15 atoms, 36 k-points, 2 steps) to 2.2 min (35 atoms, 18 k-points, 9 steps) on 16 vCPUs (Intel Xeon), summing to 5.1 min.", "r²SCAN+rVV10 single point, 7 runs: from 4 s (10 atoms, 25 k-points, cell with vacuum) to 30 s (25 atoms, 10 k-points, cell with vacuum) on 4 vCPUs (Intel Xeon), summing to 90 s.", "r²SCAN+rVV10 single point, 4 runs (24 k-points, cell with vacuum): from 28 s (25 atoms) to 51 s (45 atoms) on 16 vCPUs (Intel Xeon), summing to 2.4 min.", "r²SCAN+rVV10 single point with band energies, 3 runs (cell with vacuum): from 12 s (15 atoms, 64 k-points, bands at 16 k-points) to 1.8 min (45 atoms, 24 k-points, bands at 26 k-points) on 16 vCPUs (Intel Xeon), summing to 3.2 min.", "r²SCAN+rVV10 single point with band energies, 2 runs (5 atoms, bands at 1 k-point): 7 s (144 k-points) and 8 s (192 k-points) on 4 vCPUs (Intel Xeon).", "HSE06 single point with band energies (5 atoms, 144 k-points, bands at 5 k-points): 17 s on 16 vCPUs (AMD EPYC).", "HSE06 single point, 2 runs (cell with vacuum): 19 s (10 atoms, 25 k-points) and 2.3 min (25 atoms, 10 k-points) on 16 vCPUs (Intel Xeon).", "Together these used 4.6 vCPU-hours.", "These runs were for 3 cuts of its faces together."]}}